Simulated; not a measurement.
{"formula": "SrCaCuGe2Si", "space_group": "Fmmm", "property": "relaxed structure and formation energy", "method": {"name": "r²SCAN", "program": "dft", "known_error": "On alloys and other crystals with few anions or none in our tests, it missed measured formation enthalpies by 0.05 eV per atom and volumes by 1.5% on average. Its competing phases and elements may have used any of our builds. Put on one zero, their energies agreed within 0.13 meV per atom in nine of ten, but about one magnetic run in fifty ended in another state."}, "notes": ["A learned potential took the relaxation's first steps, and DFT finished it. No distortion of lower symmetry was looked for, except any that an order of spins or orbitals brings, so the crystal may be unstable against one.", "The hull is built from a list of measured and predicted phases of these elements, in the same method. Most of those were relaxed by a learned potential and then loosely by DFT, which in a few left the potential's cell as it was.", "In our tests the cohesive energies of 22 transition metals missed by 0.4 eV per atom on average, and a compound carries its elements' errors in proportion.", "The states at the Fermi level are averaged over about 0.1 eV.", "Our list of phases has no other structure of this formula, so none was compared."], "structure": {"cell": {"a": 8.277, "b": 9.022, "c": 14.295}, "sites": [["Sr", "8h", 0, 0.2472, 0], ["Ca", "8f", 0.25, 0.25, 0.25], ["Cu", "8i", 0, 0, 0.3293], ["Ge", "16n", 0.2473, 0, 0.4121], ["Si", "8i", 0, 0, 0.1717]], "relaxed_in": "r²SCAN", "before_relaxation": {"source": "a calculated one from the Open Quantum Materials Database", "space_group": "Fmmm", "cell": {"a": 8.329, "b": 9.005, "c": 14.409}, "sites": [["Sr", "8h", 0, 0.2455, 0], ["Ca", "8f", 0.25, 0.25, 0.25], ["Cu", "8i", 0, 0, 0.3291], ["Ge", "16n", 0.2472, 0, 0.4121], ["Si", "8i", 0, 0, 0.1715]]}}, "values": {"formation_energy_eV_per_atom": -0.589, "energy_above_hull_meV_per_atom": 8, "cohesive_energy_eV_per_atom": 3.96, "band_gap_eV": 0.0, "states_at_fermi_level_per_eV_per_atom": 0.16, "unenhanced_sommerfeld_coefficient_mJ_per_K2_per_mol_of_atoms": 0.38, "density_g_per_cm3": 4.54, "volume_Å3_per_atom": 22.24, "magnetic_order": "none", "dimensions_of_bonding": 3, "is_polar": false, "nearest_neighbours_Å": {"Cu–Si": 2.25, "Cu–Ge": 2.36, "Ca–Ge": 3.23, "Sr–Ge": 3.31}, "neighbours": {"Sr": "8 Ge at 3.31 Å, 2 Si at 3.32 Å and 2 Cu at 3.34 Å", "Ca": "4 Ge at 3.23 Å, 4 Si at 3.26 Å and 4 Cu at 3.26 Å", "Cu": "1 Si at 2.25 Å, 2 Ge at 2.36 Å, 4 Ca at 3.26 Å and 2 Sr at 3.34 Å", "Ge": "1 Cu at 2.36 Å, 1 Si at 2.41 Å, 1 Ge at 2.51 Å, 2 Ca at 3.23 Å and 4 Sr at 3.31 Å", "Si": "1 Cu at 2.25 Å, 2 Ge at 2.41 Å, 4 Ca at 3.26 Å and 2 Sr at 3.32 Å"}, "lowest_mixture_of_other_formulas": [{"formula": "Sr2CuGe3", "space_group": "Fmmm", "share_of_atoms": 0.5, "formation_energy_eV_per_atom": -0.617, "structure_is_from": "Alexandria"}, {"formula": "Ca2CuSi3", "space_group": "Fmmm", "share_of_atoms": 0.333, "formation_energy_eV_per_atom": -0.568, "structure_is_by_analogy": true}, {"formula": "Ca2CuGe3", "space_group": "Fmmm", "share_of_atoms": 0.167, "formation_energy_eV_per_atom": -0.593, "structure_is_from": "Alexandria"}], "energy_above_that_mixture_meV_per_atom": 8}, "notes_on_the_results": {"notes": ["The formation energy is relative to fcc Sr (ferromagnetic in r²SCAN, unlike the real metal; the moments lower that metal by about 8 meV per Sr atom), fcc Ca, fcc Cu, diamond Ge and diamond Si.", "No moments survive from a start with parallel spins.", "Its electrons could fill whole bands, but these overlap the next by at least 0.93 eV."]}, "run_times": {"relaxation_and_ground_state": ["The learned potential PET-MAD, first guess at the structure, which DFT may not use (12 atoms): 12 s on 4 vCPUs (AMD EPYC).", "r²SCAN single point, 3 runs (12 atoms): from 12 s (147 k-points, light settings) to 18 s (147 k-points, spin-polarised, light settings) on 4 vCPUs (AMD EPYC), summing to 44 s.", "r²SCAN single point (12 atoms, 360 k-points): 12 s on 16 vCPUs (AMD EPYC).", "r²SCAN relaxation (12 atoms, 147 k-points, 5 steps): 9 s on 16 vCPUs (AMD EPYC).", "r²SCAN single point with band energies (12 atoms, 189 k-points, bands at 160 k-points): 23 s on 16 vCPUs (AMD EPYC).", "Together these used 15 vCPU-minutes."]}}